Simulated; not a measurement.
{"molecule": "Co(PF3)2", "what": "How bis(trifluorophosphine)cobalt ionises, takes up an electron and breaks into ions, in the gas", "formula": "CoF6P2", "ligands": {"PF3": "trifluorophosphine"}, "about": "Each species is calculated as one molecule in vacuum, in its lowest form found. Molecules are chosen to fill series, and some have never been made.", "series": ["The ions of M(PF3)2, in the gas", "The ions of CoL2 (L neutral), in the gas", "The ions of Co(PF3)ₙ, in the gas", "Ions by the loss of PF3 from M(PF3)2, in the gas", "Ions by the loss of L from CoL2 (L neutral), in the gas", "Ions by the loss of PF3 from Co(PF3)ₙ, in the gas"], "method": {"program": "PySCF 2.15.1, with density fitting. Our own code converges most of its orbitals, by direct minimisation, moves the atoms, and does some of its sums in a faster order.", "structures": "Relaxed in ωB97X-D3(BJ) and def2-TZVP (def2-SVP on C and H past 12 atoms), with core potentials beyond Kr, and with diffuse s and p functions for an anion. Differences of its forces gave the harmonic vibrations. Hirshfeld's charges and spins rest on spherical, spin-restricted Hartree–Fock atoms in their ground configurations, with fractional fillings.", "search": "A neutral's shapes, conformers and spins were searched with the learned potential OrbMol-v2, and then with DFT. Each ion was relaxed in its likely spins, first in def2-SVP, from the neutral's structure, from forms that the potential proposed and, with up to 8 atoms, from stretched and bent ones. It's the lowest form that any start reached, even if its bonds changed. Other isomers weren't searched for, and may lie lower.", "energies": "Differences of single points on those structures, with all electrons and scalar relativity (X2C), in x2c-TZVPPall with diffuse s, p and d functions (on H, x2c-TZVPall with a diffuse s). Each electronic state is the lowest found in ωB97X-D3(BJ), and the other methods start from it. Open shells are unrestricted, and so is a singlet where that was found to lower it. The main method is ωB97M-V, whose VV10 term is added after convergence, and B2GP-PLYP is a double hybrid. Each species has the spin that is lowest in ωB97M-V, unless all three other functionals put another lower. PBE0, and r²SCAN more so, tend to spread a hole or an extra electron too widely, which makes such ions too stable. An anion counts only if it holds its electron, in ωB97M-V and at its own structure, since the energy of one that doesn't depends on the basis.", "shared_terms": "Every method's value includes the same spin–orbit shift, from two-component X2C with Boettger's screening, in a split-valence basis, with 30% exact and 70% non-collinear Slater exchange, whose spin part is scaled where a transition metal's spin would otherwise change. In tests that scaling itself lowered a state by up to 0.14 eV (2% of an ionisation energy), and which states had it isn't recorded. The shift can also miss much of a degenerate level's lowering, which matters most in small radicals of heavy metals. Adiabatic values and thresholds are for 0 K, with the same unscaled zero-point energies. Vertical ones have none. An affinity is positive where the anion lies below the neutral.", "neutrals_whose_search_was_refined_in_PBE0-D3(BJ)_in_dft": ["PF3"]}, "checks_against_measurements": ["On 24 measured vertical ionisation energies of transition metals' compounds (d⁰ and d¹⁰ halides and oxides, metallocenes and two carbonyls), ωB97M-V is off by a mean of 0.22 eV (2.3%), which passes the limit of 5% that was set beforehand, as do its trends. It had no case like this one, so this counts as unchecked.", "On 23 measured adiabatic ionisation energies of transition metals' compounds (small oxides, carbonyls, Cp compounds and three monofluorides), ωB97M-V is off by a mean of 0.22 eV (2.9%), which passes the limit of 5% that was set beforehand, as do its trends. It had no case like this one, so this counts as unchecked.", "On 36 measured adiabatic electron affinities of transition metals' compounds (mostly oxides and carbonyls, with only two halides), ωB97M-V is off by a mean of 0.20 eV (9.8%), which passes the limit of 12% that was set beforehand, as do its trends. It had no case like this one, so this counts as unchecked.", "On 14 measured vertical detachment energies (two thirds of them of metal halides' closed-shell anions), ωB97M-V is off by a mean of 0.13 eV (2.7%), but that is too few to judge. It gave no value for 1 more. Its mean signed error is -2.0%, and its largest is 0.22 eV. Its differences between related molecules are 17% off, and 5 of the 5 that are clearly not zero have the right sign. The other methods' mean errors are PBE0-D3(BJ) 11.1% on 14, r²SCAN-D4 15.0% on 14, B2GP-PLYP-D3(BJ) 5.4% on 14, CCSD(T) 1.2% on 14.", "On 16 measured thresholds of dissociative ionisation (of halomethanes, three hydrides and three carbonyls), ωB97M-V is off by a mean of 0.25 eV (2.1%), which passes the limit of 3% that was set beforehand, as do its trends. It had no case like this one, so this counts as unchecked.", "Vertical affinities and the other thresholds have no check of their own."], "check_of_the_search": "120 of these molecules, of up to 25 atoms, were drawn at random and calculated again from other starts, with twice the search. Of 63 main-group ones, 59 kept their ionisation energies and adiabatic affinity within 0.05 eV (about 0.5% of an ionisation energy), and in 1 a value changed by over 0.2 eV or only one search found the ion. Of 57 with a transition metal, 54 kept their ionisation energies and adiabatic affinity within 0.05 eV (about 0.5% of an ionisation energy), and in none a value changed by over 0.2 eV or only one search found the ion.", "check_in_a_second_code": "Psi4 1.11 repeated ωB97M-V's single points for 56 small molecules drawn at random, from its own first guess and with no search for the electronic state. Of 99 adiabatic ionisation energies and affinities, 88 agree within 0.02 eV (about 0.2% of an ionisation energy, or 1% of an affinity), and 9 differ by over 0.1 eV. In 8 of those Psi4's total energies are the higher, as they would be if it stopped in a higher state. The median difference is 0.3 meV. ", "doubts": ["Some of these results are doubtful; see the notes after them."], "ionisation": {"vertical_ionisation_energy": {"eV": {"ωB97M-V": 7.39, "PBE0-D3(BJ)": 7.39, "r²SCAN-D4": 7.64, "B2GP-PLYP-D3(BJ)": 6.78}, "agreement": "They agree on its sign, and span 0.86 eV (12% of ωB97M-V's).", "of_which_eV": {"spin–orbit": 0.0}}, "adiabatic_ionisation_energy": {"eV": {"ωB97M-V": 6.48, "PBE0-D3(BJ)": 6.49, "r²SCAN-D4": 6.9, "B2GP-PLYP-D3(BJ)": 5.87}, "agreement": "They agree on its sign, and span 1.03 eV (16% of ωB97M-V's).", "of_which_eV": {"zero-point": 0.03, "spin–orbit": 0.0}}, "the_ion's_relaxation_from_the_neutral's_structure_in_ωB97M-V_eV": -0.94, "the_orbital_that_is_emptied_in_ωB97M-V": {"percent_on": {"Co 3d": 71, "Co 4s": 18, "P 3p": 6}, "rms_radius_Å": 1.2, "without_that_electron_it_is_a": "triplet"}}, "attachment": {"vertical_electron_affinity": {"eV": {"ωB97M-V": 0.69, "PBE0-D3(BJ)": 0.82, "r²SCAN-D4": 0.95, "B2GP-PLYP-D3(BJ)": 1.7}, "agreement": "They agree on its sign, and span 1.01 eV (146% of ωB97M-V's).", "of_which_eV": {"spin–orbit": 0.0}}, "adiabatic_electron_affinity": {"eV": {"ωB97M-V": 1.11, "PBE0-D3(BJ)": 1.19, "r²SCAN-D4": 1.69, "B2GP-PLYP-D3(BJ)": 1.74}, "agreement": "They agree on its sign, and span 0.63 eV (57% of ωB97M-V's).", "of_which_eV": {"zero-point": 0.03, "spin–orbit": 0.0}}, "anion's_vertical_detachment_energy": {"eV": {"ωB97M-V": 1.85, "PBE0-D3(BJ)": 1.89, "r²SCAN-D4": 2.25, "B2GP-PLYP-D3(BJ)": 1.41}, "agreement": "They agree on its sign, and span 0.84 eV (45% of ωB97M-V's).", "of_which_eV": {"spin–orbit": 0.0}}, "the_ion's_relaxation_from_the_neutral's_structure_in_ωB97M-V_eV": -0.39, "the_extra_electron's_orbital_in_the_relaxed_anion_in_ωB97M-V": {"percent_on": {"Co 3d": 90, "Co 4s": 8}, "rms_radius_Å": 0.9, "note": "One of the two states is a broken-symmetry singlet, which can make this orbital too local.", "without_that_electron_it_is_a": "doublet"}}, "breaking": {"a_threshold_is": "The least energy that an electron has to bring, for two parts at rest in their lowest forms. An ion can appear later than that, since no barrier or rate of breaking is calculated, and attachment happens only at the molecule's resonances, which aren't calculated either. A negative threshold means that the step gives out energy. To break a bond into neutrals or an ion pair, an electron usually has to excite the molecule first, which can take several eV more than the energy given. Only the breaks that are listed were calculated, and another, such as one within a ligand or the loss of H2 or HX, may need less.", "breaks": [{"parts": [{"species": "Co(PF3)", "name": "(trifluorophosphine)cobalt", "spins": {"Co(PF3)": "doublet"}, "notes": ["Its ions weren't calculated here."]}, {"species": "PF3", "name": "phosphorus trifluoride", "spins": {"PF3": "singlet", "PF3⁺": "doublet", "PF3⁻": "doublet"}, "in_ωB97M-V_eV": {"adiabatic ionisation energy": 11.4, "adiabatic electron affinity": -0.36}}], "thresholds": [{"bond dissociation energy at 0 K": "Co(PF3)2 → Co(PF3) + PF3", "eV": {"ωB97M-V": 1.33, "PBE0-D3(BJ)": 1.5, "r²SCAN-D4": 1.68, "B2GP-PLYP-D3(BJ)": 0.09}, "agreement": "They agree on its sign, and span 1.59 eV (120% of ωB97M-V's).", "of_which_eV": {"zero-point": -0.05, "spin–orbit": 0.0}}, {"dissociative ionisation": "e⁻ + Co(PF3)2 → Co(PF3) + PF3⁺ + 2 e⁻", "eV": {"ωB97M-V": 12.73, "PBE0-D3(BJ)": 12.68, "r²SCAN-D4": 12.7, "B2GP-PLYP-D3(BJ)": 11.34}, "agreement": "They agree on its sign, and span 1.39 eV (11% of ωB97M-V's).", "of_which_eV": {"zero-point": -0.02, "spin–orbit": 0.0}, "dissociation_energy_of_Co(PF3)2⁺_into_these_in_ωB97M-V_eV": 6.25}, {"dissociative attachment": "e⁻ + Co(PF3)2 → Co(PF3) + PF3⁻", "eV": {"ωB97M-V": 1.7, "PBE0-D3(BJ)": 1.71, "r²SCAN-D4": 1.85, "B2GP-PLYP-D3(BJ)": 0.43}, "agreement": "They agree on its sign, and span 1.42 eV (84% of ωB97M-V's).", "of_which_eV": {"zero-point": -0.13, "spin–orbit": 0.0}, "dissociation_energy_of_Co(PF3)2⁻_into_these_in_ωB97M-V_eV": 2.81}]}], "notes": ["Some or all of the channels that give an ion of Co(PF3) are missing here, and they may need much less than those given."]}, "structures": [{"species": "Co(PF3)2", "spin": "doublet", "⟨S²⟩_in_ωB97M-V": 0.78, "starts_relaxed": {"by the learned potential": 16, "by DFT": 3}, "in_ωB97X-D3(BJ)": {"parts": [{"part": "Co", "count": 1, "Hirshfeld_charge_e": -0.07, "Hirshfeld_spin": 1.1}, {"part": "PF3", "count": 2, "distances_Å": {"Co–P": 2.086}, "Hirshfeld_charge_e": 0.03, "Hirshfeld_spin": -0.05}], "angles_degrees": {"P–Co–P": [149]}, "zero_point_energy_eV": 0.564, "atoms_Å": "Co 0.000 0.000 0.000; F 2.803 -1.290 0.594; P 1.360 -1.072 1.162; F 1.057 -2.566 1.534; F 1.781 -0.569 2.589; F -0.779 2.466 -1.856; P -0.452 0.931 -1.810; F -1.651 0.422 -2.686; F 0.638 0.923 -2.934"}}, {"species": "Co(PF3)2⁺", "spin": "triplet", "⟨S²⟩_in_ωB97M-V": 2.01, "spins_relaxed": ["singlet", "triplet"], "starts_relaxed": {"by the learned potential": 22, "by DFT": 4}, "in_ωB97X-D3(BJ)": {"parts": [{"part": "Co", "count": 1, "Hirshfeld_charge_e": 0.32, "Hirshfeld_spin": 2.0}, {"part": "PF3", "count": 2, "distances_Å": {"Co–P": 2.278}, "Hirshfeld_charge_e": 0.34, "Hirshfeld_spin": 0.0}], "angles_degrees": {"P–Co–P": [179]}, "zero_point_energy_eV": 0.589, "atoms_Å": "Co 0.000 0.000 0.000; F 2.574 -1.198 1.599; P 1.043 -1.120 1.687; F 0.656 -2.597 1.856; F 0.831 -0.570 3.105; F -1.032 2.653 -1.588; P -1.024 1.121 -1.698; F -2.511 0.809 -1.922; F -0.438 0.904 -3.101"}}, {"species": "Co(PF3)2⁻", "spin": "singlet", "⟨S²⟩_in_ωB97M-V": 0.23, "spins_relaxed": ["singlet", "triplet"], "electronic_energies_of_other_low_spins_over_this_one_eV": {"triplet": {"ωB97M-V": 0.16, "PBE0-D3(BJ)": 0.11, "r²SCAN-D4": 0.45, "B2GP-PLYP-D3(BJ)": -0.95}}, "starts_relaxed": {"by the learned potential": 28, "by DFT": 6}, "in_ωB97X-D3(BJ)": {"parts": [{"part": "Co", "count": 1, "Hirshfeld_charge_e": -0.23, "Hirshfeld_spin": -0.39}, {"part": "PF3", "count": 2, "distances_Å": {"Co–P": 1.958}, "Hirshfeld_charge_e": -0.39, "Hirshfeld_spin": 0.2}], "angles_degrees": {"P–Co–P": [116]}, "zero_point_energy_eV": 0.536, "atoms_Å": "Co 0.000 0.000 0.000; F 2.873 -1.004 -0.339; P 1.614 -0.900 0.649; F 1.733 -2.461 1.093; F 2.529 -0.401 1.897; F -0.053 2.373 -2.141; P 0.133 0.796 -1.784; F -0.707 0.326 -3.096; F 1.538 0.706 -2.552"}}], "notes_on_the_results": {"doubts": ["The double hybrid lies 1.34 eV outside the other functionals' range for e⁻ + Co(PF3)2 → Co(PF3) + PF3⁺ + 2 e⁻ (and over 0.6 eV for the vertical ionisation energy, the adiabatic ionisation energy, the vertical electron affinity and 2 more thresholds). Either side may be wrong, as where one determinant describes a species badly.", "In the reference determinant of B2GP-PLYP-D3(BJ), Co(PF3)2 is a mixture of spins (⟨S²⟩ is 1.59, against 0.75 for a pure doublet), which makes B2GP-PLYP-D3(BJ) less sure.", "In B2GP-PLYP-D3(BJ), Co(PF3)2 slid away from the electronic state that it started in.", "The methods disagree on the spin of Co(PF3)2⁻: the triplet is lower in B2GP-PLYP-D3(BJ), by up to 0.95 eV. The relaxed Co(PF3)2⁻ is taken as the singlet in every method.", "In ωB97M-V, Co(PF3)2⁻ is a mixture of spins (⟨S²⟩ is 0.23, against 0.00 for a pure singlet), and no energy is corrected for that.", "In ωB97M-V, Co(PF3) is a mixture of spins (⟨S²⟩ is 0.93, against 0.75 for a pure doublet), and no energy is corrected for that.", "In ωB97M-V, Co(PF3)2⁻ at the neutral's structure is a mixture of spins (⟨S²⟩ is 1.05, against 0.00 for a pure singlet), and no energy is corrected for that.", "In the reference determinant of B2GP-PLYP-D3(BJ), Co(PF3)2 at the anion's structure is a mixture of spins (⟨S²⟩ is 1.08, against 0.75 for a pure doublet), which makes B2GP-PLYP-D3(BJ) less sure.", "In B2GP-PLYP-D3(BJ) the adiabatic affinity is above the vertical detachment energy, by up to 0.30 eV in electronic energy, which a method's own lowest structures and states couldn't give. These are single points on ωB97X-D3(BJ)'s, so at least one of the two values is poor there."]}, "run_times": ["search over shapes, conformers and spins, with the learned potential OrbMol-v2, 2 runs (5 to 9 atoms): 21 to 28 s each on 4 vCPUs (AMD EPYC).", "ωB97X-D3(BJ) relaxations of a neutral species, with its vibrations, and its single points in four functionals and with spin–orbit coupling, and its ions at that structure, its Hartree–Fock orbitals and its dipole in small fields, in PySCF (9 atoms): 3,735 s on 8 vCPUs (Intel Xeon).", "search over the ions' shapes, conformers and spins, with the learned potential OrbMol-v2, 2 runs (4 to 9 atoms): 19 to 38 s each on 4 vCPUs (AMD EPYC).", "ωB97X-D3(BJ) relaxations of a cation, with its vibrations, and its single points in four functionals and with spin–orbit coupling, in PySCF (9 atoms): 2,301 s on 8 vCPUs (AMD EPYC).", "ωB97X-D3(BJ) relaxations of an anion, with its vibrations, and its single points in four functionals and with spin–orbit coupling, in PySCF (9 atoms): 3,486 s on 8 vCPUs (AMD EPYC).", "ωB97X-D3(BJ) relaxations of a neutral species, with its vibrations, and its single points in four functionals and with spin–orbit coupling, in PySCF (5 atoms): 684 s on 4 vCPUs (AMD EPYC).", "ωB97X-D3(BJ) relaxations of a neutral species, with its vibrations, and its single points in four functionals and with spin–orbit coupling, and its ions at that structure, its Hartree–Fock orbitals and its dipole in small fields, in PySCF (4 atoms): 63 s on 4 vCPUs (AMD EPYC).", "ωB97X-D3(BJ) relaxations of a cation, with its vibrations, and its single points in four functionals and with spin–orbit coupling, in PySCF (4 atoms): 135 s on 4 vCPUs (AMD EPYC).", "ωB97X-D3(BJ) relaxations of an anion, with its vibrations, and its single points in four functionals and with spin–orbit coupling, in PySCF (4 atoms): 226 s on 4 vCPUs (AMD EPYC).", "a repeat of two charges' ωB97M-V single points, for the orbital between them, in PySCF, 2 runs (9 atoms): 117 to 278 s each on 8 vCPUs (AMD EPYC)."]}